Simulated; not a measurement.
{"formula": "LaY2Ni4Zn2", "space_group": "C2/m", "property": "surface energy and work function", "of": {"face": "(0 1 0)", "termination": "LaY2Ni4Zn2, with LaY2Ni4Zn2 at 2.08 Å beneath it as cut"}, "method": {"name": "r²SCAN on a slab", "program": "dft", "known_error": "In our r²SCAN tests, work functions were 0.2 eV too low on average and up to 0.7 (37 faces of 16 crystals), and five elements' mean surface energies within 21% of measurement; compounds' are untested."}, "notes": ["The slab has no spin, so any moment that Ni would take up at the face is left out.", "The surface stress is rough: in our test on one face of a metal, it went from 0.8 to 1.9 N/m with the mesh and the thickness.", "The slab is bare and stoichiometric. A learned potential (PET-OMat) chose its cut and starting positions, from which r²SCAN relaxed it. A reconstruction may have been missed, and no other thickness was tried."], "structure": {"cell": {"a": 9.736, "b": 4.15, "c": 8.137, "beta": 97.76}, "sites": [["La", "2a", 0, 0, 0], ["Y", "4i", 0.3735, 0, 0.617], ["Ni", "4i", 0.0843, 0, 0.6303], ["Ni", "4i", 0.2612, 0, 0.914], ["Zn", "4i", 0.3188, 0, 0.2255]], "relaxed_in": "r²SCAN", "starting_structure": "a guess, made by putting other elements into another crystal's structure, and relaxing or resizing it with learned potentials", "slab": {"atoms": 45, "thickness_A": 10.4, "surface_cell": {"a": 8.14, "b": 9.74, "gamma": 82.2}}}, "values": {"surface_energy_J_per_m2": 1.43, "work_function_eV": 3.42, "tensile_surface_stress_averaged_over_directions_N_per_m": 1.4, "outer_atoms_move_out_from_slab_middle_A": {"La": 0.26, "Ni": -0.17, "Zn": -0.02, "Y": 0.02}}, "ground_state": {"method": "r²SCAN", "program": "dft", "energy_above_hull_meV_per_atom": 0, "magnetic_order": "none"}, "notes_on_the_results": {"notes": ["The cut breaks 10.2 Ni–Zn (2.44 to 2.50 Å), 10.2 Y–Ni (2.91 to 2.96 Å), 5.1 La–Ni (3.12 Å), 5.1 La–Y (3.81 Å), 5.1 La–Zn (3.41 Å), 5.1 Y–Zn (3.18 Å), 2.5 Ni–Ni (2.53 Å) and 2.5 Y–Y (3.53 Å) bonds per nm², for the two new faces together."]}, "run_times": {"this_property": ["The learned potential PET-OMat, first guess at the structure, which DFT may not use (9 atoms): 10 s on 4 vCPUs (AMD EPYC).", "The learned potential PET-OMat, screening and relaxations of candidate slabs, 3 runs (at most 112 atoms): from 38 s (1 face) to 3.0 min (15 faces) on 16 vCPUs, summing to 4.5 min.", "r²SCAN relaxation in a fixed cell, 4 runs (cell with vacuum): from 49 s (18 atoms, 81 k-points, 5 steps) to 4.9 min (54 atoms, 27 k-points, 6 steps) on 16 vCPUs, summing to 9.1 min.", "r²SCAN single point, 8 runs: from 17 s (9 atoms, 1,764 k-points) to 3.1 min (54 atoms, 56 k-points, cell with vacuum) on 16 vCPUs, summing to 12 min.", "Together these used 6.8 vCPU-hours.", "These runs were for 4 cuts of its faces together."]}}